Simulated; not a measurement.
{"formula": "Zn3TeSe2", "space_group": "Cc", "property": "point defect", "of": {"defect": "F on Se's site", "site": ["Se", "4a", 0.39, 0.2541, 0.6326]}, "method": {"name": "r²SCAN+rVV10 supercell at one k-point, searched from several starting structures in PBEsol, corrected for its size, and set against HSE06's band edges", "program": "VASP 6.6.1, with our DFT code for the band edges and the permittivity, and pydefect 0.10.1 for the correction", "known_error": "Twenty donors' levels were 0.15 eV from measured ones on average, but the seven deeper than 0.1 eV were 0.4 off and the worst 1.4; formation energies were 0.5 eV off for Schottky and Frenkel pairs, nearly all in halides, and a like calculation of neutral oxygen vacancies was 0.8 eV off."}, "notes": ["F₂ is taken as no richer than at 1000 K and 1 bar, and all else is at 0 K.", "Only the nearest neighbours are listed, so longer bonds may be left out.", "The remaining notes are on the crystal's structure and ground state.", "The gap in r²SCAN+rVV10 is typically 20 to 30% too narrow, by our tests.", "With spin–orbit coupling a gap in r²SCAN+rVV10 is usually too narrow, so it needn't be nearer the real one than the gap without."], "values": {"host_band_gap_eV": 2.27, "stable_charges": [1, -1], "transition_levels": [{"charges": "+1/-1", "above_valence_band_eV": 1.51, "below_conduction_band_eV": 0.76}], "formation_energy_with_fermi_level_at_valence_band_top_eV": {"+1": 0.33, "0": 2.35, "-1": 3.35}, "formation_energy_with_fermi_level_in_mid_gap_eV": 1.47, "growth_for_these_energies": {"favours_the_defect": "most", "chemical_potentials_from_elements_at_0_K_eV": {"F": -3.93, "Se": -1.66}, "in_equilibrium_with": ["the phases into which the crystal would decompose, in its place", "elemental Zn", "solid ZnSe from the Materials Project", "solid ZnF₂ from the Materials Project"]}}, "structure": {"cell": {"a": 7.088, "b": 12.278, "c": 7.086, "beta": 109.43}, "sites": [["Zn", "4a", 0, 0.0824, 0], ["Zn", "4a", 0.0215, 0.2409, 0.5016], ["Zn", "4a", 0.0264, 0.4066, 0.0202], ["Te", "4a", 0.3911, 0.0853, 0.1315], ["Se", "4a", 0.39, 0.2541, 0.6326], ["Se", "4a", 0.3912, 0.4172, 0.1319]], "relaxed_in": "r²SCAN+rVV10", "starting_structure": "a calculated one from the Alexandria database"}, "ground_state": {"method": "r²SCAN+rVV10", "program": "our DFT code", "energy_above_hull_meV_per_atom": 14, "magnetic_order": "none"}, "notes_on_the_results": {"notes": ["Charges from +1 to −1 were calculated, in a supercell of 48 atoms whose images lie 10.8 Å apart. There, at one mean-value k-point, away from Γ, VASP relaxed 13 defect structures with PBEsol, and then, with r²SCAN+rVV10, the best at each charge that the defect held. A relaxation stops, often at its first step in the second functional, once it is predicted to gain under 4 meV more in the first or 8 meV in the second, and that gain is counted. One that runs out of steps may have up to 50 meV left. The size correction (after Kumagai and Oba) uses a static permittivity of 9.8. Of two sites it is on the one that is lowest at a charge of +1, by 0.07 eV in PBEsol. Its other charges were started only there, and on another site its levels may differ.", "Aligned by the mean electrostatic potential, HSE06's valence-band top lies 0.29 eV below r²SCAN+rVV10's, and its conduction-band bottom 0.25 eV above r²SCAN+rVV10's, whose gap is 1.74 eV with the supercell's settings. These values leave out spin–orbit coupling, which narrows the ground state's gap by 0.16 eV. Unless it is said below, a deep level stays put while those edges move, so its depth changes by that edge's shift.", "The level (+1/−1) takes more than one electron at once (negative U), and there the charge 0 lies 0.51 eV higher.", "At a charge of +1, it has 2 Zn at 2.02 Å, where Se had 4 Zn at 2.46 Å (of which 2 Zn are now 3.21 to 3.48 Å away), and lies 0.6 Å off the site. At a charge of −1, it has 2 Zn at 1.98 to 2.01 Å, where Se had 4 Zn at 2.46 Å (of which 2 Zn are now 2.73 to 3.18 Å away), and lies 1.1 Å off the site, and one Zn atom has moved 1.2 Å off its site.", "These energies put the crystal 14 meV per atom above its competing phases of other formulas, which is within the functional's error, so it is taken as level with them, which narrows the chemical potentials' range or fixes them."]}, "run_times": {"this_property": ["Our DFT code, r²SCAN single point (12 atoms, 36 k-points): 19 s on 4 vCPUs (Intel Xeon Platinum 8259CL).", "Our DFT code, r²SCAN single point (12 atoms, 135 k-points): 13 s on 16 vCPUs (Intel Xeon).", "Our DFT code, r²SCAN single point with band energies (12 atoms, 36 k-points, bands at 64 k-points): 9 s on 16 vCPUs (AMD EPYC).", "Our DFT code, r²SCAN single point with band energies, 2 runs (12 atoms): 10 s (36 k-points, bands at 5 k-points) and 36 s (4×4×4 k-mesh, bands at 4 k-points) on 4 vCPUs.", "Our DFT code, HSE06 single point (12 atoms, 36 k-points): 76 s on 16 vCPUs (AMD EPYC).", "Our DFT code, r²SCAN DFPT Γ-point phonons, permittivity and Born charges with their ground state (12 atoms, 60 k-points, 6×6×6 k-mesh for the density and further k-points of its own for the field's response): 10 s on one H100 GPU.", "pydefect, finite-size charge corrections, 12 runs: 2 to 3 s each on 4 vCPUs, summing to 31 s.", "Its runs, timed or not, include those on the perfect crystal, and any on an element, but not those behind its hull of competing phases."]}}